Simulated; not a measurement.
{"formula": "Ni2FeV3(PO4)6", "space_group": "P1", "property": "band gap and magnetic moments under pressure", "method": {"name": "r²SCAN+U (U = 2.4 eV on Ni, 2.5 eV on Fe and 1 eV on V), from cells of slightly less and more volume with the shape and atoms relaxed, at 0 K", "program": "dft", "known_error": "In our tests of r²SCAN on nine mostly stiff crystals without moments, the gap's dE/d ln V was on average 1.0 eV from the measured one and its dE/dP 7 meV per GPa, though a soft crystal's error per GPa can be many times that, and those tests say nothing of a magnet's slopes."}, "notes": ["The remaining notes are on the crystal's structure and ground state.", "In our tests on oxides, the gap in r²SCAN with a U missed measured ones by 0.5 eV on average, and was about as often too wide as too narrow.", "r²SCAN+U can choose the wrong magnetic order, or give one to a crystal that really has none.", "With a U, an order of the d orbitals can distort a crystal far more than it really does."], "caution": "The crystal's structure or ground state is in some doubt; see the notes after the results.", "structure": {"cell": {"a": 8.345, "b": 8.359, "c": 8.379, "alpha": 61.15, "beta": 61.3, "gamma": 61.3}, "sites": [["Ni", "1a", 0, 0, 0], ["Ni", "1a", 0.4999, 0.4993, 0.4985], ["Fe", "1a", 0.1422, 0.1422, 0.1419], ["V", "1a", 0.3568, 0.3562, 0.355], ["V", "1a", 0.644, 0.6434, 0.6413], ["V", "1a", 0.8574, 0.8605, 0.8593], ["P", "1a", 0.0438, 0.7489, 0.4542], ["P", "1a", 0.2503, 0.5436, 0.9539], ["P", "1a", 0.4552, 0.0433, 0.7488], ["P", "1a", 0.544, 0.9555, 0.2502], ["P", "1a", 0.7496, 0.4559, 0.0422], ["P", "1a", 0.9549, 0.2499, 0.5424], ["O", "1a", 0.0076, 0.8101, 0.6126], ["O", "1a", 0.0518, 0.9068, 0.2567], ["O", "1a", 0.0924, 0.7417, 0.9451], ["O", "1a", 0.1159, 0.3222, 0.4947], ["O", "1a", 0.1848, 0.387, 0.9891], ["O", "1a", 0.2438, 0.5857, 0.4344], ["O", "1a", 0.2579, 0.0513, 0.9062], ["O", "1a", 0.3225, 0.4947, 0.115], ["O", "1a", 0.3872, 0.9917, 0.1842], ["O", "1a", 0.4136, 0.5616, 0.7553], ["O", "1a", 0.4384, 0.2426, 0.5853], ["O", "1a", 0.4949, 0.1164, 0.3231], ["O", "1a", 0.5043, 0.8832, 0.6751], ["O", "1a", 0.5604, 0.7563, 0.4135], ["O", "1a", 0.5864, 0.4371, 0.2416], ["O", "1a", 0.6123, 0.0076, 0.8146], ["O", "1a", 0.6759, 0.5046, 0.8821], ["O", "1a", 0.7422, 0.9467, 0.0942], ["O", "1a", 0.7556, 0.4124, 0.5606], ["O", "1a", 0.8124, 0.6141, 0.0084], ["O", "1a", 0.8829, 0.675, 0.5013], ["O", "1a", 0.9071, 0.2582, 0.0509], ["O", "1a", 0.9458, 0.0917, 0.7408], ["O", "1a", 0.9906, 0.1843, 0.3863]], "relaxed_in": "r²SCAN+U (U = 2.4 eV on Ni, 2.5 eV on Fe and 1 eV on V)", "starting_structure": "a calculated one from the Materials Project"}, "values": {"gap_slope_with_pressure_meV_per_GPa": -12.3, "gap_slope_with_log_volume_eV": 1.83, "least_direct_gap_slope_with_log_volume_eV": 1.82, "log_moment_slope_with_log_volume": 0.08, "hydrostatic_bulk_modulus_GPa": 149}, "ground_state": {"method": "r²SCAN+U", "program": "dft", "energy_above_hull_meV_per_atom": 17, "band_gap_eV": 0.42, "magnetic_order": "antiferromagnetic", "kind_of_order_is_decided_in_this_method": false}, "notes_on_the_results": {"notes": ["With 2% less and more volume (steps of 0.02 in ln V), and the shape and atoms relaxed, in the same magnetic order, the pressure changes by +3.11 and −2.84 GPa, which is a bulk modulus of 149 GPa. Each 1% of volume changes a by 0.38%, b by 0.38% and c by 0.40%, and the angles too.", "The r²SCAN+U gap changes by −35 meV when squeezed and by +39 meV when stretched, so dE/d ln V is 1.83 eV and dE/dP is −12.3 meV per GPa.", "The gap stays direct, so the least direct gap has nearly the same slope.", "The integral of the spin density's size, which is 0.37 μB per atom, changes by −0.16% when squeezed and by +0.17% when stretched, so d ln m/d ln V is 0.08.", "The remaining notes are on the crystal's structure and ground state.", "The crystal's structure is within 0.1 Å of space group R3.", "The crystal's relaxation began in space group R3 with 36 atoms in the primitive cell, and didn't keep that symmetry.", "The magnetic order is undecided, since the lowest states are too close to rank with confidence."]}, "run_times": {"this_property": ["r²SCAN+U relaxation in a fixed cell, 9 runs (72 atoms, 60 k-points, spin-polarised): from 19 min to 58 min (both of those: 10 steps) on 16 vCPUs (Intel Xeon), summing to 5.2 h.", "r²SCAN+U single point with band energies, 3 runs (72 atoms, 60 k-points, bands at 49 k-points, spin-polarised): 8.2 to 9.5 min each on 16 vCPUs (Intel Xeon), summing to 26 min.", "Together these used 89 vCPU-hours."]}}